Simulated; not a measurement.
{"formula": "AgZnCrF6", "space_group": "P-31c", "property": "refractive index and optical absorption", "method": {"name": "r²SCAN+U by independent particles, moved to HSE06's gap, without excitons, local fields, phonons or spin–orbit coupling", "program": "dft", "known_error": "We have no test on magnets, and in our tests on 54 other crystals with direct gaps over 1.2 eV, it missed the refractive index measured below the gap by 3% on average."}, "notes": ["In a magnet one shift for all transitions is crude, and those within an ion's own shell, which colour many such crystals, are missing.", "The onsets share the error of HSE06's gap. In our tests on 44 magnetic insulators of 3d metals, HSE06 missed the measured gap, mostly an edge of absorption, by 0.7 eV on average, and was usually too wide.", "The remaining notes are on the crystal's structure and ground state.", "In our tests on five chlorides and bromides, the gap in r²SCAN with a U was up to 1.5 eV too narrow. We have tested no fluoride, whose gap may be several eV too narrow.", "r²SCAN+U can choose the wrong magnetic order, or give one to a crystal that really has none."], "caution": "The crystal's structure or ground state is in some doubt; see the notes after the results.", "structure": {"cell": {"a": 5.269, "c": 10.246}, "sites": [["Ag", "2b", 0, 0, 0], ["Zn", "2c", "1/3", "2/3", 0.25], ["Cr", "2d", "2/3", "1/3", 0.25], ["F", "12i", 0.0166, 0.3766, 0.647]], "relaxed_in": "r²SCAN+U (U = 1 eV on Cr)", "starting_structure": "a calculated one from the Alexandria database"}, "values": {"refractive_index_at_long_wavelengths": 1.56, "electronic_permittivity": 2.43, "refractive_index_at_589_nm": 1.58, "refractive_index_at_589_nm_by_polarisation": {"across c": 1.58, "along c": 1.56}, "birefringence_at_long_wavelengths": 0.019, "birefringence_at_589_nm": 0.019, "abbe_number": 48, "onset_of_direct_absorption_at_1_per_μm_eV": 4.9, "onset_above_band_gap_eV": 0.26, "onset_of_direct_absorption_at_10_per_μm_eV": 4.98, "direct_absorption_at_589_nm_per_μm": 0, "efficiency_of_an_ideal_solar_cell_0.5_μm_thick_by_direct_absorption_percent": 0.0}, "ground_state": {"method": "r²SCAN+U", "program": "dft", "energy_above_hull_meV_per_atom": 23, "magnetic_order": "ferromagnetic", "kind_of_order_is_decided_in_this_method": false}, "notes_on_the_results": {"notes": ["Every transition is moved up by 1.60 eV, which makes the least direct gap 4.64 eV, as in HSE06. That is also its band gap.", "The transition across r²SCAN+U's least direct gap, at Γ, is forbidden or nearly so: its Kane energy 2|p|²/m is under 0.01 eV. No transition at that point up to 3.0 eV higher has a mean Kane energy of 1 eV.", "The polarisations' onsets lie close together: their spread, from where one reaches 1 per μm to where all do, is 0.01 eV.", "Up to 12 eV, the mean ε₂, smoothed, has 6 peaks, of which the lowest in energy and the most prominent are 0.97 at 5.1 eV, 0.69 at 6.0 eV, 3.3 at 9.3 eV and 2.6 at 10.7 eV.", "The remaining notes are on the crystal's structure and ground state.", "The magnetic order is undecided, since the lowest states are too close to rank with confidence.", "The gap depends on the order: in r²SCAN+U and on the same k-points, another state, with opposed spins and no net moment, has a gap that is 0.10 eV wider."]}, "run_times": {"this_property": ["HSE06 single point with band energies (18 atoms, 32 k-points, bands at 2 k-points, spin-polarised): 72 s on 16 vCPUs (AMD EPYC).", "r²SCAN+U single point with independent-particle optics, 2 runs (18 atoms, 196 k-points, spin-polarised): 22 s (1 k-point for the optics, 39 empty bands) and 6.5 min (64 empty bands) on 16 vCPUs (AMD EPYC).", "Together these used 2.2 vCPU-hours."]}}